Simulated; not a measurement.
{"formula": "CaMgP2O7", "space_group": "P-1", "property": "point defect", "of": {"defect": "F on O's site", "site": ["O", "2i", 0.3743, 0.1023, 0.6575]}, "method": {"name": "r²SCAN supercell at one k-point, searched from several starting structures in PBEsol, corrected for its size, and set against HSE06's band edges", "program": "VASP 6.6.1, with our DFT code for the band edges and the permittivity, and pydefect 0.10.1 for the correction"}, "notes": ["The remaining notes are on the crystal's structure and ground state.", "The gap in r²SCAN is typically 20 to 30% too narrow, by our tests."], "caution": "Some of these results are doubtful; see the notes after them.", "values": {"host_band_gap_eV": 7.22, "stable_charges": [1, -1], "transition_levels": [{"charges": "+1/-1", "above_valence_band_eV": 4.63, "below_conduction_band_eV": 2.59}], "formation_energy_with_fermi_level_at_valence_band_top_eV": {"+1": -2.55, "0": 2.6, "-1": 6.71}, "formation_energy_with_fermi_level_in_mid_gap_eV": 1.06, "growth_for_these_energies": {"favours_the_defect": "most", "chemical_potentials_from_elements_at_0_K_eV": {"F": -3.79, "O": -3.23}, "in_equilibrium_with": ["elemental P", "solid Mg₂P₂O₇ from the Materials Project", "solid MgF₂ from the Materials Project", "solid MgP₂O₆ from the Materials Project"]}}, "structure": {"cell": {"a": 6.437, "b": 6.531, "c": 6.622, "alpha": 66.14, "beta": 87.03, "gamma": 82.52}, "sites": [["Ca", "2i", 0.14, 0.2313, 0.3203], ["Mg", "2i", 0.3512, 0.4017, 0.7251], ["P", "2i", 0.142, 0.7307, 0.2493], ["P", "2i", 0.3709, 0.8615, 0.8276], ["O", "2i", 0.029, 0.3949, 0.7828], ["O", "2i", 0.066, 0.8838, 0.3631], ["O", "2i", 0.2195, 0.8947, 0.0169], ["O", "2i", 0.2716, 0.7066, 0.7534], ["O", "2i", 0.3283, 0.5542, 0.3646], ["O", "2i", 0.3743, 0.1023, 0.6575], ["O", "2i", 0.4158, 0.244, 0.063]], "relaxed_in": "r²SCAN", "starting_structure": "a guess, made by putting other elements into another crystal's structure, and relaxing or resizing it with learned potentials"}, "ground_state": {"method": "r²SCAN", "program": "our DFT code", "energy_above_hull_meV_per_atom": 0, "magnetic_order": "none"}, "notes_on_the_results": {"notes": ["Charges from +1 to −1 were calculated, in a supercell of 88 atoms whose images lie 9.5 Å apart. There, at one mean-value k-point, away from Γ, VASP relaxed twelve defect structures with PBEsol, and then, with r²SCAN, the best at each charge that the defect held. A relaxation stops, often at its first step in the second functional, once it is predicted to gain under 4 meV more in the first or 8 meV in the second, and that gain is counted. One that runs out of steps may have up to 50 meV left. The size correction (after Kumagai and Oba) uses a static permittivity of 6.8 to 10.7 by axis. Of three sites it is on the one that is lowest at a charge of +1, by 0.53 and 1.33 eV in PBEsol. Its other charges were started only there, and on another site its levels may differ. Of the seven sites that O has, only three were calculated.", "Aligned by the mean electrostatic potential, HSE06's valence-band top lies 0.85 eV below r²SCAN's, and its conduction-band bottom 0.29 eV above r²SCAN's, whose gap is 6.08 eV with the supercell's settings. Unless it is said below, a deep level stays put while those edges move, so its depth changes by that edge's shift.", "The level (+1/−1) takes more than one electron at once (negative U), and there the charge 0 lies 0.52 eV higher.", "At a charge of +1, it has 1 P at 1.58 Å, where O had 1 P at 1.52 Å and 1 Mg at 2.16 Å (of which 1 Mg is now 2.50 Å away). At a charge of −1, it has 1 Mg at 1.91 Å and 1 Ca at 2.19 Å, where O had 1 P at 1.52 Å and 1 Mg at 2.16 Å (of which 1 P is now 2.65 Å away), and lies 0.9 Å off the site.", "F₂ and O₂ are taken as no richer than at 1000 K and 1 bar, and all else is at 0 K. With the Fermi level less than 2.55 eV above the valence-band top, or less than 0.51 eV below the conduction-band bottom, its energy is below zero, so it would form until it had pushed the Fermi level back.", "Only the nearest neighbours are listed, so longer bonds may be left out. HSE06 often makes so wide a gap too narrow, by a few tenths of an eV or, in the widest, by over 2 eV, so levels may lie further from one edge or both than is given, and one just inside the true gap may be missed. The edges' error also passes into the formation energies of charged states, and of those with a shallow or localised carrier."], "on_the_method": {"known_error": "Twenty donors' levels were 0.15 eV from measured ones on average, but the seven deeper than 0.1 eV were 0.4 off and the worst 1.4; formation energies were 0.5 eV off for Schottky and Frenkel pairs, nearly all in halides, and a like calculation of neutral oxygen vacancies was 0.8 eV off."}}, "run_times": {"this_property": ["Our DFT code, r²SCAN single point (22 atoms, 48 k-points): 14 s on 4 vCPUs (AMD EPYC).", "Our DFT code, HSE06 single point with band energies (22 atoms, 3×3×3 k-mesh, bands at 1 k-point): 82 s on 16 vCPUs (AMD EPYC).", "Our DFT code, r²SCAN single point with band energies (22 atoms, 80 k-points, bands at 4 k-points): 12 s on 16 vCPUs (AMD EPYC).", "Our DFT code, r²SCAN DFPT Γ-point phonons, permittivity and Born charges with their ground state (22 atoms, 48 k-points, further k-points of its own for the field's response): 58 s on 16 vCPUs (AMD EPYC).", "pydefect, finite-size charge corrections, 11 runs: 2 to 3 s each on 4 vCPUs (AMD EPYC), summing to 27 s.", "Its runs, timed or not, include those on the perfect crystal, and any on an element, but not those behind its hull of competing phases."]}}